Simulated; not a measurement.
{"formula": "ZrNiCuIn", "space_group": "F-43m", "property": "relaxed structure and formation energy", "method": {"name": "r²SCAN", "program": "dft", "known_error": "On alloys and other crystals with few anions or none in our tests, it missed measured formation enthalpies by 0.05 eV per atom and volumes by 1.5% on average. Its competing phases and elements may have used any of our builds. Put on one zero, their energies agreed within 0.13 meV per atom in nine of ten, but about one magnetic run in fifty ended in another state."}, "notes": ["A learned potential took the relaxation's first steps, and DFT finished it. No distortion of lower symmetry was looked for, except any that an order of spins or orbitals brings, so the crystal may be unstable against one.", "The hull is built from a list of measured and predicted phases of these elements, in the same method. Most of those were relaxed by a learned potential and then loosely by DFT, which in a few left the potential's cell as it was.", "In our tests the cohesive energies of 22 transition metals missed by 0.4 eV per atom on average, and a compound carries its elements' errors in proportion.", "The states at the Fermi level are averaged over about 0.1 eV.", "Our list of phases has no other structure of this formula, so none was compared."], "structure": {"cell": {"a": 6.322}, "sites": [["Zr", "4a", 0, 0, 0], ["Ni", "4c", 0.25, 0.25, 0.25], ["Cu", "4d", 0.75, 0.75, 0.75], ["In", "4b", 0.5, 0.5, 0.5]], "relaxed_in": "r²SCAN", "before_relaxation": {"source": "a calculated one from the Open Quantum Materials Database", "space_group": "F-43m", "cell": {"a": 6.371}, "sites": [["Zr", "4a", 0, 0, 0], ["Ni", "4c", 0.25, 0.25, 0.25], ["Cu", "4d", 0.75, 0.75, 0.75], ["In", "4b", 0.5, 0.5, 0.5]]}}, "values": {"formation_energy_eV_per_atom": -0.379, "energy_above_hull_meV_per_atom": 0, "cohesive_energy_eV_per_atom": 4.54, "band_gap_eV": 0.0, "states_at_fermi_level_per_eV_per_atom": 0.38, "unenhanced_sommerfeld_coefficient_mJ_per_K2_per_mol_of_atoms": 0.9, "density_g_per_cm3": 8.63, "volume_Å3_per_atom": 15.79, "magnetic_order": "none", "dimensions_of_bonding": 3, "is_polar": false, "nearest_neighbours_Å": {"Ni–In": 2.74, "Zr–Cu": 2.74, "Zr–Ni": 2.74}, "neighbours": {"Zr": "4 Ni at 2.74 Å, 4 Cu at 2.74 Å and 6 In at 3.16 Å", "Ni": "4 Zr at 2.74 Å, 4 In at 2.74 Å and 6 Cu at 3.16 Å", "Cu": "4 Zr at 2.74 Å, 4 In at 2.74 Å and 6 Ni at 3.16 Å", "In": "4 Ni at 2.74 Å, 4 Cu at 2.74 Å and 6 Zr at 3.16 Å"}, "lowest_mixture_of_other_formulas": [{"formula": "ZrNiIn", "space_group": "Pmma", "share_of_atoms": 0.492, "formation_energy_eV_per_atom": -0.497, "structure_is_from": "Alexandria"}, {"formula": "Zr3Ni3Cu10In2", "space_group": "P3m1", "share_of_atoms": 0.45, "formation_energy_eV_per_atom": -0.243, "structure_is_from": "our own calculations"}, {"formula": "Zr2NiIn5", "space_group": "P4_2/mnm", "share_of_atoms": 0.044, "formation_energy_eV_per_atom": -0.398, "structure_is_from": "the Materials Project"}, {"formula": "Ni2In3", "space_group": "P-3m1", "share_of_atoms": 0.014, "formation_energy_eV_per_atom": -0.223, "structure_is_from": "the Materials Project"}], "energy_above_that_mixture_meV_per_atom": -5}, "notes_on_the_results": {"notes": ["The formation energy is relative to ω-Zr (lower in r²SCAN than its usual form), ferromagnetic fcc Ni, fcc Cu and tetragonal In.", "The relaxed crystal is itself among the listed phases, one from Alexandria.", "No lower state came from starting with parallel or opposed spins."]}, "run_times": {"relaxation_and_ground_state": ["The learned potential PET-OMat, first guess at the structure, which DFT may not use (4 atoms): 11 s on 4 vCPUs (AMD EPYC).", "r²SCAN single point, 7 runs: from 6 s (4 atoms, 5×5×5 k-mesh, spin-polarised) to 17 s (8 atoms, 256 k-points, spin-polarised, light settings) on 4 vCPUs (AMD EPYC), summing to 67 s.", "r²SCAN relaxation, 2 runs (4 atoms): 9 s (9×9×9 k-mesh, 4 steps) and 14 s (15×15×15 k-mesh, 2 steps) on 4 vCPUs (AMD EPYC).", "r²SCAN single point with band energies (4 atoms, 9×9×9 k-mesh, bands at 132 k-points): 10 s on 4 vCPUs (AMD EPYC).", "Together these used 7.4 vCPU-minutes."]}}